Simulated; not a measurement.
{"formula": "BaLaAgSeS2", "space_group": "Cmcm", "property": "large polarons", "method": {"name": "r²SCAN+rVV10, by Fröhlich's model and Feynman's solution of it, from the band masses, the Born charges and the vibrations at Γ, with the response to a field in r²SCAN", "program": "dft", "known_error": "In our tests on six simple semiconductors and halides, the electrons' coupling lay within 20% of the value that follows from measurements in five (listed by Devreese, arXiv:cond-mat/0004497) and was half of it in CuCl (whose measured phonon we took from memory), and holes, edges of d or f bands and compounds of Pb, Bi or Po weren't tested."}, "notes": ["Spin–orbit coupling is left out. Where an edge is made of the levels of Se, other than s levels, it can change that carrier's mass severalfold, and the other values change with the mass.", "Masses are in electron masses, at the polar phonons' energy from each band edge, and α is the Fröhlich coupling. The model leaves out short-range forces, which can trap a carrier whatever its α.", "Here k is in the reciprocal vectors of the cell that is given.", "The remaining notes are on the crystal's structure and ground state.", "r²SCAN+rVV10 puts Cu's and Ag's filled d levels too high, so such a compound's gap is typically 0.6 to 1.1 eV too narrow, and can close."], "values": {"electron_frohlich_coupling": 2.45, "electron_polaron_binding_meV": 64, "electron_polaron_mass_m_e": 1.6, "hole_frohlich_coupling": 2.23, "hole_polaron_binding_meV": 58, "hole_polaron_mass_m_e": 1.2, "mean_longitudinal_polar_phonon_meV": 26}, "structure": {"cell": {"a": 4.264, "b": 13.93, "c": 11.003}, "sites": [["Ag", "4c", 0, 0.4732, 0.25], ["Ba", "4c", 0, 0.759, 0.25], ["La", "4a", 0, 0, 0], ["Se", "4c", 0, 0.0873, 0.25], ["S", "8f", 0, 0.3659, 0.0652]], "relaxed_in": "r²SCAN+rVV10", "starting_structure": "a calculated one from the Open Quantum Materials Database"}, "ground_state": {"method": "r²SCAN+rVV10", "program": "dft", "energy_above_hull_meV_per_atom": 22, "magnetic_order": "none"}, "notes_on_the_results": {"notes": ["ε∞ is 5.84 and ε₀ is 14.9, and 1/ε∞ − 1/ε₀, as a mean over directions, is 0.104. The longitudinal polar modes that screen most lie between 15 and 32 meV.", "Electrons, at the zone-boundary point k = (0, 1, 0): the conductivity mass is 0.92, and α uses ⟨√m⟩² = 0.98. Summed over the polar modes, α is 2.45, and with a mean phonon of 25 meV the length √(ħ/2mω) is 12.3 Å. The polaron is bound by 64.4 meV, and its mass is 1.6. By direction and band, the masses run from about 0.55 to 1.7 or more, so one mass stands for them only roughly.", "Holes, at Γ: the conductivity mass is 0.69, and α uses ⟨√m⟩² = 0.81. Summed over the polar modes, α is 2.23, and with a mean phonon of 25 meV the length √(ħ/2mω) is 13.6 Å. The polaron is bound by 58.2 meV, and its mass is 1.2. With the band's anisotropy, the coupling is taken to add to the polaron's mass as α = 2.75 would in a round band. By direction and band, the masses run from about 0.28 to 1.5 or more, so one mass stands for them only roughly."]}, "run_times": {"this_property": ["r²SCAN+rVV10 finite-difference Γ-point phonons with their ground state (12 atoms, 81 k-points): 2.0 min on 16 vCPUs (AMD EPYC).", "r²SCAN DFPT permittivity and Born charges with their ground state (12 atoms, 81 k-points, further k-points of its own for the field's response): 23 s on 16 vCPUs (AMD EPYC).", "r²SCAN+rVV10 single point with band energies, 2 runs (12 atoms, 40 k-points, bands at 56 k-points): 12 s each on 16 vCPUs (AMD EPYC).", "Together these used 45 vCPU-minutes."]}}